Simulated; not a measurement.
{"formula": "Ba8RhAu2", "space_group": "C2/m", "property": "plasma frequency and Fermi velocity", "method": {"name": "r²SCAN+rVV10", "program": "The DFT code and BoltzTraP2 26.3.1", "known_error": "In our tests on 28 metals, its plasma frequencies missed the measured ones by 13% in the median and were mostly too high, most of all in the magnets Fe and FeSn, at 1.7 and 2.6 times the measured."}, "notes": ["BoltzTraP2 interpolated the bands from 2104 irreducible k-points. The sums over the Fermi surface are at 300 K, without spin–orbit coupling. The plasma frequency is Drude's, unscreened. All electrons are taken to have one mean free path λ, which isn't calculated. Correlations that make electrons heavier are left out.", "These are the figures of the magnetic order that is given, and can change much with that order."], "caution": "The crystal's structure or ground state is in some doubt; see the notes after the results.", "structure": {"cell": {"a": 15.089, "b": 9.137, "c": 7.81, "beta": 91.4}, "sites": [["Ba", "4i", 0.1203, 0, 0.3113], ["Ba", "4i", 0.3666, 0, 0.6514], ["Ba", "8j", 0.1177, 0.2391, 0.8409], ["Rh", "2a", 0, 0, 0], ["Au", "4i", 0.2581, 0, 0.997]], "relaxed_in": "r²SCAN+rVV10", "starting_structure": "a calculated one from the Alexandria database"}, "values": {"plasma_frequency_eV": 1.75, "rms_fermi_velocity_1e5_m_per_s": 2.77, "resistivity_times_mean_free_path_1e-16_ohm_m2": 47.3, "lowest_plasma_frequency_eV": 1.59, "highest_plasma_frequency_eV": 1.87, "resistivity_times_mean_free_path_along_best_axis_1e-16_ohm_m2": 44.0, "resistivity_times_mean_free_path_along_worst_axis_1e-16_ohm_m2": 54.1, "spin_polarisation_of_current_percent": 0}, "ground_state": {"method": "r²SCAN+rVV10", "program": "dft", "energy_above_hull_meV_per_atom": null, "magnetic_order": "ferrimagnetic"}, "notes_on_the_results": {"notes": ["The plasma frequency is 1.87 eV at 19° from the normal to the ab plane, 1.79 at 19° from a and 1.59 along b, with a root mean square of 1.75.", "The resistivity times λ is 44.0 × 10⁻¹⁶ Ω m² at 9° from c, 45.0 at 9° from the normal to the bc plane and 54.1 along b, with a harmonic mean of 47.3.", "The mean plasma frequency is 1.24 eV for the spin of the positive moments and 1.24 eV for the spin of the negative moments, which add in squares. In these sums the two spins have 0.40 and 0.35 states per eV and atom, with root-mean-square velocities of 2.68 and 2.88 × 10⁵ m/s. With one relaxation time, the current's spin polarisation is 0%.", "The remaining notes are on the crystal's structure and ground state.", "The spin density's absolute value adds up to 2.30 μB per formula unit, and the moments within atomic spheres, without their signs, to 0.11. Before it's relaxed, this state lies 5.3 meV per atom below the one without spin, and 5.4 on a finer k-mesh. DFT often gives a metal weak moments that the real one lacks, so this one's may not be real.", "A further run with spin–orbit coupling ended with markedly other moments than the ground state's, which may or may not be the coupling's doing.", "The energy above the hull has no value, since the competing phases weren't searched for spins that no one atom holds, which could lower them too. The crystal's state without spin lies at least 42 meV per atom above the hull, by our list of measured and predicted phases in the same method, and perhaps much more. Another structure of this formula, one from Alexandria in space group C2/m too but with its atoms arranged differently, lies 14 meV per atom below the crystal's state without spin."]}, "run_times": {"this_property": ["r²SCAN+rVV10 single point with band energies (11 atoms, 192 k-points, bands at 40 k-points, spin-polarised): 5.5 min on 4 vCPUs (Intel Xeon).", "r²SCAN+rVV10 single point with band energies, 11 runs (11 atoms, 192 k-points, spin-polarised): from 2.3 min (bands at 105 k-points) to 9.0 min (bands at 701 k-points) on 16 vCPUs (Intel Xeon), summing to 49 min.", "BoltzTraP2, band interpolation and Boltzmann transport, 5 runs (11 atoms, 14 bands): from 4 s (40 irreducible k-points) to 28 s (2,104 irreducible k-points) on 4 vCPUs (AMD EPYC), summing to 56 s.", "Together these used 13 vCPU-hours."]}}